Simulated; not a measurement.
{"material": "amorphous Si₅₀B₃₁Ti₁₉ oxide", "family": "silicate glasses and oxynitrides", "design": {"base": "Si", "second": "B", "second_percent": 31, "third": "Ti", "third_percent": 19, "fourth": null, "fourth_percent": 0, "nitrogen": 0}, "nominal_atomic_percent": {"B": 10.9, "O": 64.85, "Si": 17.57, "Ti": 6.68}, "method": "One cell of this glass, which learned potentials quenched from the melt and DFT then relaxed. One cell's values scatter about the glass's. Springs kept the hot anions from pairing. So fast a quench leaves more disorder than a real glass has, and the composition may really crystallise or unmix. VASP then calculated the cells in r²SCAN+rVV10 at one k-point, without spin. A cell counts as relaxed if no force is over 0.15 eV/Å. A learned potential proposes how the ions follow a strain or a field, and directions in which it slides are pinned. That can leave one cell's modulus a fifth too high. The moduli are Voigt's averages, an upper bound. Neighbours are counted within 1.32 times the cation's usual distance to its three nearest anions, and their means are over the cations. The mean bond length averages each kind of bond's median. The formation energy is from the elements' crystals and molecules, whose runs had their own cutoff and k-meshes, with no correction. The electrons' responses are plain r²SCAN's. The spectrum is of independent electrons on a finer mesh, with the empty bands raised by HSE06's shift. Tauc's line is fitted where α is 30,000 to 200,000 per cm, and no gap is given where it ends well below the cells' lowest transitions. The index is at 633 nm, from ε∞ in a finite field, with that spectrum's dispersion.", "check_against_measurements": {"summary": "Against measurements on dense films and bulk glasses of oxides and oxynitrides, this method's mean error, and its root-mean-square error in a change, were: density 1% low and 5% (45 cases); Young's modulus 18% low and 21% (29 cases); index 1% high and 3% (34 cases); dielectric constant κ 3% low and 37% (76 cases); Tauc gap 13% low and 23% (31 cases, and 1 with no value). Over amorphous materials of all sorts, they were 1% high and 2% for 50 bond lengths, and 1% high and 13% for 53 coordination numbers. No formation energy or thermal conductivity was compared.", "properties": {"density": {"bar": "met", "least_change_taken_as_resolved": "12%"}, "Young's modulus": {"bar": "missed, with an error in a change of 21% (23% among films), against a bar of 11% and 64% for predicting no change", "least_change_taken_as_resolved": "26%"}, "refractive index": {"bar": "missed, with an error in a change of 4.1% among films, against a bar of 3.5% and 19% for predicting no change", "least_change_taken_as_resolved": "7%"}, "dielectric constant κ": {"bar": "missed, with an error in a change of 37% (45% among films), against a bar of 15% and 90% for predicting no change", "least_change_taken_as_resolved": "57%"}, "Tauc gap": {"bar": "missed, with an error in a change of 23%, against a bar of 9% and 39% for predicting no change", "least_change_taken_as_resolved": "26%"}, "mean bond length": {"bar": "missed, with an error in a change of 2.7% among films, against a bar of 2% and 22% for predicting no change", "least_change_taken_as_resolved": "4%"}, "mean coordination number": {"bar": "missed, with an error in a change of 13% (15% among films), against a bar of 10% and 69% for predicting no change", "least_change_taken_as_resolved": "17%"}}}, "atoms_in_the_cell": {"B": 12, "O": 66, "Si": 18, "Ti": 6}, "density_g_per_cm3": 2.338, "youngs_modulus_gpa": 52.922, "mean_coordination": 3.778, "mean_bond_length_angstrom": 1.598, "formation_energy_ev_per_atom": -2.884, "static_dielectric_constant": 4.834, "refractive_index": 1.592, "tauc_gap_ev": 5.083, "bulk_modulus_gpa": 31.208, "shear_modulus_gpa": 21.736, "electronic_dielectric_constant": 2.483, "hse06_gap_between_levels_at_gamma_ev": 5.287, "failures": [], "structure_from_the_learned_potential": {"cubic_cell_side_angstrom": 11.199, "positions_angstrom": {"B": [[10.039, 3.884, 1.142], [10.88, 7.141, 3.891], [4.283, 6.584, 3.722], [6.869, 10.588, 8.786], [1.933, 4.734, 1.358], [0.475, 10.656, 10.656], [9.917, 0.273, 0.652], [1.207, 6.36, 10.74], [10.3, 9.273, 4.814], [5.336, 10.575, 1.136], [8.854, 1.929, 5.271], [6.431, 3.05, 0.673]], "O": [[1.289, 7.899, 8.144], [7.94, 2.641, 5.975], [9.509, 0.842, 1.814], [5.644, 3.564, 5.123], [10.382, 5.905, 3.594], [11.062, 3.011, 1.349], [2.368, 6.413, 10.002], [1.17, 5.693, 0.734], [5.107, 2.757, 0.733], [3.986, 6.1, 4.966], [0.075, 7.011, 10.306], [10.825, 9.997, 3.809], [8.047, 10.39, 3.618], [9.24, 4.037, 2.282], [3.834, 2.722, 9.704], [8.025, 6.359, 2.497], [2.626, 3.799, 0.63], [11.025, 2.772, 8.986], [3.934, 1.088, 4.447], [7.636, 7.313, 7.709], [4.484, 10.925, 2.158], [6.816, 0.499, 9.604], [0.887, 7.536, 3.399], [2.431, 8.13, 5.462], [11.088, 0.267, 7.956], [3.757, 0.106, 9.145], [3.595, 8.62, 9.307], [0.974, 0.109, 5.537], [8.907, 1.853, 3.902], [5.374, 6.082, 3.069], [2.034, 1.773, 8.09], [5.82, 9.737, 8.768], [8.045, 4.798, 4.558], [5.561, 10.226, 4.515], [0.642, 9.537, 9.947], [10.975, 10.634, 0.641], [7.551, 8.765, 5.563], [8.238, 2.678, 9.452], [1.989, 4.707, 2.726], [6.693, 10.754, 1.296], [11.176, 3.314, 4.297], [7.355, 2.006, 0.613], [4.463, 1.913, 7.258], [6.923, 4.884, 6.969], [6.53, 8.38, 3.005], [9.131, 5.167, 8.348], [4.644, 5.047, 10.736], [4.779, 10.031, 0.013], [6.844, 5.713, 9.536], [10.111, 7.932, 4.719], [10.049, 9.851, 6.065], [6.266, 1.289, 3.32], [3.376, 6.617, 7.485], [9.233, 0.527, 10.685], [9.924, 8.418, 8.384], [0.948, 0.677, 10.253], [2.183, 9.901, 3.538], [1.479, 5.712, 5.671], [7.943, 10.312, 8.007], [9.784, 1.272, 6.011], [6.903, 4.319, 0.569], [2.688, 3.349, 5.273], [3.517, 7.581, 3.135], [9.758, 4.431, 11.144], [0.822, 1.022, 3.054], [6.248, 6.876, 0.699]], "Si": [[0.078, 8.219, 9.182], [0.664, 1.399, 8.833], [5.015, 0.264, 3.601], [7.626, 5.77, 8.125], [0.984, 10.91, 3.949], [7.115, 3.996, 5.632], [4.465, 9.937, 9.638], [3.569, 1.605, 8.568], [2.709, 7.401, 8.746], [8.897, 5.278, 3.288], [3.999, 3.591, 11.042], [7.903, 1.399, 10.37], [6.161, 5.547, 10.967], [10.799, 0.117, 6.4], [6.922, 9.378, 4.232], [2.251, 8.317, 3.856], [2.793, 6.62, 5.973], [6.532, 6.94, 2.306]], "Ti": [[8.503, 8.786, 7.199], [1.45, 4.338, 4.431], [10.615, 2.191, 2.955], [4.227, 2.509, 5.549], [9.629, 3.823, 9.437], [7.71, 0.562, 2.509]]}}, "structure_relaxed_by_dft": {"cubic_cell_side_angstrom": 11.2, "positions_angstrom": {"B": [[10.051, 3.899, 1.133], [10.888, 7.122, 3.907], [4.28, 6.573, 3.731], [6.889, 10.599, 8.779], [1.939, 4.743, 1.392], [0.477, 10.664, 10.63], [9.939, 0.27, 0.65], [1.204, 6.375, 10.771], [10.303, 9.252, 4.841], [5.323, 10.561, 1.133], [8.831, 1.919, 5.224], [6.439, 3.043, 0.669]], "O": [[1.272, 7.865, 8.145], [7.938, 2.609, 5.98], [9.517, 0.828, 1.812], [5.646, 3.561, 5.113], [10.385, 5.889, 3.605], [11.067, 3.016, 1.351], [2.37, 6.432, 10.032], [1.167, 5.694, 0.759], [5.117, 2.736, 0.692], [3.964, 6.08, 4.972], [0.072, 7.028, 10.33], [10.816, 9.991, 3.837], [8.042, 10.416, 3.603], [9.242, 4.044, 2.271], [3.76, 2.735, 9.701], [8.024, 6.36, 2.53], [2.657, 3.822, 0.673], [11.057, 2.822, 8.981], [3.918, 1.08, 4.456], [7.6, 7.314, 7.694], [4.472, 10.904, 2.163], [6.847, 0.515, 9.593], [0.891, 7.529, 3.416], [2.436, 8.127, 5.473], [11.016, 0.329, 7.956], [3.775, 0.119, 9.144], [3.584, 8.634, 9.278], [0.98, 0.08, 5.565], [8.857, 1.907, 3.851], [5.379, 6.078, 3.08], [2.027, 1.736, 8.053], [5.834, 9.747, 8.776], [8.063, 4.771, 4.575], [5.568, 10.239, 4.522], [0.622, 9.558, 9.893], [10.995, 10.628, 0.628], [7.577, 8.779, 5.55], [8.27, 2.716, 9.454], [1.985, 4.719, 2.764], [6.681, 10.761, 1.291], [11.16, 3.312, 4.299], [7.379, 2.007, 0.603], [4.478, 1.934, 7.265], [6.937, 4.853, 6.989], [6.528, 8.386, 3.01], [9.168, 5.204, 8.313], [4.671, 5.033, 10.712], [4.769, 10.012, 0.009], [6.899, 5.698, 9.556], [10.121, 7.91, 4.745], [10.062, 9.824, 6.097], [6.246, 1.294, 3.29], [3.364, 6.591, 7.499], [9.262, 0.546, 10.678], [9.901, 8.386, 8.388], [0.942, 0.695, 10.236], [2.18, 9.899, 3.549], [1.451, 5.716, 5.685], [7.957, 10.319, 7.987], [9.785, 1.217, 5.886], [6.905, 4.319, 0.599], [2.686, 3.354, 5.303], [3.523, 7.581, 3.147], [9.777, 4.46, 11.136], [0.796, 1.017, 3.084], [6.257, 6.872, 0.707]], "Si": [[0.064, 8.212, 9.179], [0.654, 1.422, 8.82], [5.003, 0.264, 3.6], [7.642, 5.771, 8.122], [0.98, 10.902, 3.969], [7.118, 3.976, 5.641], [4.465, 9.94, 9.631], [3.559, 1.609, 8.559], [2.704, 7.395, 8.753], [8.901, 5.266, 3.298], [3.995, 3.59, 11.035], [7.936, 1.418, 10.355], [6.182, 5.543, 10.974], [10.786, 0.108, 6.399], [6.93, 9.392, 4.226], [2.253, 8.313, 3.864], [2.779, 6.611, 5.985], [6.534, 6.94, 2.317]], "Ti": [[8.501, 8.78, 7.199], [1.434, 4.332, 4.455], [10.598, 2.189, 2.957], [4.227, 2.508, 5.55], [9.656, 3.869, 9.426], [7.7, 0.575, 2.483]]}}, "run_times": ["melt and quench on the learned potential PET-MAD-S 1.6 (with VASP's single points, to correct its pressure), 6 runs (97 to 102 atoms): 6,799 to 8,040 s each on 4 vCPUs (AMD EPYC).", "r²SCAN+rVV10 relaxation in VASP, 6 runs (97 to 102 atoms): 301 to 1,239 s each on 16 vCPUs (AMD EPYC, Intel Xeon).", "r²SCAN response to a field in VASP, 4 runs (97 to 102 atoms): 1,457 to 2,312 s each on 16 vCPUs (AMD EPYC).", "r²SCAN response to a field in VASP (again, by damped steps, as the Born charges had missed their sum rule), 4 runs (97 to 102 atoms): 1,161 to 2,677 s each on 16 vCPUs (AMD EPYC, Intel Xeon).", "r²SCAN+rVV10 force constants in VASP, 4 runs (97 to 102 atoms): 690 to 993 s each on 16 vCPUs (AMD EPYC, Intel Xeon).", "r²SCAN+rVV10 elastic constants in VASP, 6 runs (97 to 102 atoms): 778 to 1,354 s each on 16 vCPUs (AMD EPYC, Intel Xeon).", "HSE06 levels in VASP, 4 runs (97 to 102 atoms): 119 to 219 s each on 16 vCPUs (AMD EPYC).", "r²SCAN optical spectrum in VASP, 4 runs (97 to 102 atoms): 355 to 735 s each on 16 vCPUs (AMD EPYC, Intel Xeon)."]}